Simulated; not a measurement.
{"defect": "a vacancy of Si", "place": "6.5 Å into the Si₀.₇₅Ge₀.₂₅ from interface 2, strained Si₀.₇₅Ge₀.₂₅(110) under SiO₂", "stack": "SiO₂ on strained Si₀.₇₅Ge₀.₂₅(110)", "series": ["the Si vacancy in a stack of SiO₂ on strained Si₀.₇₅Ge₀.₂₅(110), by its depth at interface 2, strained Si₀.₇₅Ge₀.₂₅(110) under SiO₂"], "model": "It repeats 19 Å of Si₀.₇₅Ge₀.₂₅ and 12 Å of amorphous SiO₂, with no vacuum. In the plane the Si₀.₇₅Ge₀.₂₅ has r²SCAN's lattice constant of Si (a = 5.444 Å). The alloy has its share of Ge in each plane, at random, but its atoms that bond to the film's anions are all Si, and so are those that bear H. Its band edges are those of a 16-atom cell, which in r²SCAN lay within 0.06 eV (about 10% of the gap) of the mean of six random 64-atom ones. The film is one small, fully bonded network of about 2.3 g/cm³, which stands in for the glass. The channel's atoms with one, two and three bonds to O number 10, 1 and 0 at interface 1, and 10, 0 and 0 at interface 2. The cell has the bonds of a model of SiO₂ on Si(110). That is one of 48 networks that were annealed by switching bonds under a model of springs, with six H atoms on chosen sorts of site. The learned potential PET-MAD relaxed the lowest, and r²SCAN chose among eight for a low energy, a clean gap, a small field in the channel and a usual density. The cell was aged until 47 anneals and pushes with PET-MAD proposed nothing that r²SCAN put 0.01 eV lower. r²SCAN then relaxed its atoms and its period. A real interface has many local structures, and this is only one.", "method": "Plane-wave PAW DFT in our DFT code, with waves that fade out about a cutoff of 510 eV and end at 561, the one k-point (¼, ¼, ¼) and 0.01 eV of Gaussian smearing. The meta-GGA r²SCAN and the screened hybrid HSE06 each relaxed all the atoms, at a fixed lattice. The learned potential PET-MAD, which knows no charge, relaxed 68 starts near this site and proposed 26 forms. Rough neutral single points, and then the relaxed states' orbitals, suggested which charges could be stable with the Fermi level between about -0.2 and 1.1 eV on HSE06's scale below. No charge past ±4 was tried, nor past ±2 in a cell that differs from the clean one only by an O atom or an added H. r²SCAN relaxed the likeliest forms, and some that were built by rule, with the charge +4, +3, +2, +1, 0, −1, −2, −3 or −4. In each charge that it held, it also relaxed any new form among the lowest two that another learned potential found from those forms and 32 or more distortions. That search had two rounds, whose starts and forms are counted together, repeats included. The second had more and other distortions, and handed up to twice as many forms to r²SCAN. HSE06 relaxed the lowest of them and further starts, with the charge +2, +1, 0, −1, −2, −3 or −4. Each charge's lowest state was then solved again, in every functional, with a free spin and a search for lower electronic states. A charge counts only if it stays at the defect. Its periodic images are removed by this study's own solution of Komsa and Pasquarello's model, with a Gaussian charge and a fitted dipole between layers of calculated permittivity, lined up at the far atoms. As a check, HSE06 relaxed each state again in a cell of twice the area, without that search. A layer's band edges are calculated apart, in the same functional on a k-mesh, and lined up by the potential at its inner atoms. They are the bulk material's, and lack a thin layer's confinement, though a monolayer's are those of the lone sheet. A crystal's have r²SCAN's shift from spin–orbit coupling, which nothing else has, and a glass's lie in the tails of its bands. No energy has vibrations or temperature.", "known_errors": "Against 10 measured levels of dangling bonds at Si and SiC under SiO₂, HSE06 was 0.58 eV off on average (28% of the gap). That failed our check, as it did no better between like cases than predicting no change. On Si its +1/0 levels were on average 0.31 eV too low (28%), and its 0/−1 levels 0.13 eV too high (12%). On SiC those of a C adatom over a second-layer C, which may not be the measured centre, were 2.01 eV too high (62%). Against 46 measured levels of main-group defects in bulk crystals, placed in the middle of such stacks' channels, HSE06 gave a value for 43, and was 0.13 eV off on average (7% of the gap). That missed our marks, but beat predicting no change between like cases. Against 24 measured levels of transition metals placed likewise, HSE06 was 0.18 eV off on average (13% of the gap). That passed our check. Against 9 measured levels in insulators, which are less surely assigned, HSE06 gave a value for 7, and was 0.54 eV off on average (8% of the insulator's calculated gap), mostly too low. That missed our marks, but beat predicting no change between like cases. Against 36 measured valence offsets at insulators, HSE06 was 0.73 eV off on average (36% of their size), mostly too low. That missed our marks, but beat predicting no change between like cases. HSE06's isotropic hyperfine couplings were a median of 22% from 9 measured ones. That missed our marks, but beat predicting no change between like cases. A 4×4 k-mesh moved r²SCAN's formation energies of seven defects by up to 0.03 eV (about 1%) in a stack on Si that is 12 Å wide, and a Si vacancy's by 0.18 eV (about 5%) in one of 11 Å. The search for forms had one round unless the method says two, and it can miss a lower one, above all in a glass. After one round, a harder search put some charge over 0.1 eV lower in r²SCAN in 18 of 70 random defects, by 0.55 eV on average (19% of those formation energies) and up to 1.3. After two, a third round did so in 8 of 50 others, by 0.47 eV on average (23% of those formation energies) and up to 1.0. A state with fewer than two unpaired electrons had our DFT code's light search for lower electronic states, and its standard one lowered none of 180 such states. In 139 defects, VASP's r²SCAN levels on the same structures differed by 0.02 eV on average (0.8% of the first layer's HSE06 gap).", "notes": ["In r²SCAN charge −2 lies 0.16 eV lower, by its relaxation alone, once the defect has moved to a site nearby, which isn't counted here.", "In HSE06's charge −3 a neighbouring Ge has moved into the vacant site and left its own, which makes another defect. So a level between such a charge and another joins two different defects.", "At a level outside the gap of Si₀.₇₅Ge₀.₂₅, one of the two charges would in time give its carrier to those bands. It stays at the defect here, since this thin cell's gap is wider or its own atoms hold it."], "conventions": "Edges, levels and orbitals count from each functional's own valence edge of Si₀.₇₅Ge₀.₂₅, where that layer comes nearest to the defect. A formation energy has the Fermi level there, and exchanges atoms with Si. A solid element has its r²SCAN structure, a dense k-mesh, and no spin unless it's Cr, Mn, Fe, Co or Ni. Atoms keep their numbers in the clean stack. The near atoms' places count from the defect's centre, with z across the layers. Each is at its periodic image nearest that, so a bond may cross the cell's edge. An IAO charge is an atom's charge in our DFT code's intrinsic atomic orbitals. A distortion includes any shift of whole layers against each other, which so small a cell can exaggerate.", "band_edges_eV": {"r²SCAN": {"Si₀.₇₅Ge₀.₂₅": {"valence": 0.0, "conduction": 0.55}, "amorphous SiO₂": {"valence": -3.25, "conduction": 3.11}}, "G₀W₀ from HSE06, in the bulk crystal, on HSE06's scale, with no like correction to the defect's levels": {"known_error": "G₀W₀'s edges aren't shown to be better than the hybrids'. It has no vertex terms or vibrations, its gap of Si is 1.41 eV, or 26% over the 1.12 measured at room temperature, and a start from r²SCAN made seven crystals' gaps 6 to 15% narrower.", "Si₀.₇₅Ge₀.₂₅": {"valence": -0.55, "conduction": 0.61}}}, "lowest held charges as the Fermi level rises through the gap of Si₀.₇₅Ge₀.₂₅": {"r²SCAN": ["0", "−1"]}, "charge_transition_levels": [{"charges": "+2/+1", "eV": {"r²SCAN": -0.47}, "against Si₀.₇₅Ge₀.₂₅": {"under the valence edge": ["HSE06", "HISS", "TASK", "r²SCAN"]}}, {"charges": "+1/0", "eV": {"r²SCAN": -0.34}, "against Si₀.₇₅Ge₀.₂₅": {"under the valence edge": ["HSE06", "TASK", "r²SCAN"], "in the gap": ["HISS"]}}, {"charges": "0/−1", "eV": {"r²SCAN": 0.35}, "against Si₀.₇₅Ge₀.₂₅": {"in the gap": ["HSE06", "HISS", "TASK", "r²SCAN"]}}, {"charges": "−1/−2", "eV": {"r²SCAN": 0.71}, "against Si₀.₇₅Ge₀.₂₅": {"over the conduction edge": ["HSE06", "HISS", "TASK", "r²SCAN"]}}, {"charges": "−2/−3", "eV": {"r²SCAN": 0.89}, "against Si₀.₇₅Ge₀.₂₅": {"over the conduction edge": ["HSE06", "HISS", "TASK", "r²SCAN"]}}], "U = E(q+1) + E(q−1) − 2E(q), in eV, by q": {"+1": {"r²SCAN": 0.13}, "0": {"r²SCAN": 0.68}, "−1": {"r²SCAN": 0.36}}, "charge_states": [{"charge": "+2", "formation_energy_eV": {"r²SCAN": 4.03}}, {"charge": "+1", "formation_energy_eV": {"r²SCAN": 3.56}}, {"charge": "0", "formation_energy_eV": {"r²SCAN": 3.22}, "higher_forms_without_the_electronic_search": {"r²SCAN": [{"net_spin_moment_mu_B": 0}]}}, {"charge": "−1", "formation_energy_eV": {"r²SCAN": 3.57}, "higher_forms_without_the_electronic_search": {"r²SCAN": [{"eV_higher": 1.29, "net_spin_moment_mu_B": 1, "new_bonds_angstrom": {"Si21–Ge37": 2.44, "Si33–Ge37": 2.32, "Si33–Si47": 2.35, "Si33–Ge58": 2.4, "Si34–Ge37": 2.48}, "broken_bonds_angstrom": {"Si21–Si33": 4.04, "Si33–Si34": 3.59, "Ge37–Ge41": 3.32, "Ge37–Si49": 4.68}}]}}, {"charge": "−2", "formation_energy_eV": {"r²SCAN": 4.28}, "higher_forms_without_the_electronic_search": {"r²SCAN": [{"eV_higher": 0.01, "net_spin_moment_mu_B": 2}]}}, {"charge": "−3", "formation_energy_eV": {"r²SCAN": 5.16}}], "charges_tried_and_not_held": {"r²SCAN": {"+4": "a hole lay in the stack's own filled states, wholly or in part", "+3": "a hole lay in the stack's own filled states, wholly or in part"}}, "agreement_of_the_functionals": {"formation_energies_of_one_sign": "6 of 6"}, "run_times": ["r²SCAN relaxation in our DFT code (231 atoms): 51 s on 16 vCPUs (AMD EPYC).", "search of the defect's forms with the learned potential PET-MAD, 2 runs (230 atoms): 320 to 445 s each on 16 vCPUs (AMD EPYC).", "r²SCAN single point with a search for lower states in our DFT code (231 atoms): 155 s on 16 vCPUs (AMD EPYC).", "r²SCAN rough single points on the proposed forms in our DFT code, 4 runs (230 atoms): 26 to 91 s each on 16 vCPUs (AMD EPYC).", "r²SCAN relaxation in our DFT code, 60 runs (230 atoms): 11 to 34 s each on one H100.", "relaxations with a learned potential, and not DFT, 14 runs (230 atoms): 5 to 14 s each on one shared H100.", "r²SCAN single point with a search for lower states in our DFT code, 7 runs (230 atoms): 14 to 22 s each on one H100.", "HSE06 relaxation in our DFT code (231 atoms): 279 s on 16 vCPUs (AMD EPYC).", "HSE06 single point with a search for lower states in our DFT code (231 atoms): 31 s on one H200.", "HSE06 relaxation in our DFT code, 17 runs (230 to 461 atoms): 18 to 77 s each on one H100.", "HSE06 single point with a search for lower states in our DFT code, 15 runs (230 atoms): 33 to 122 s each on one H100.", "HISS single point with a search for lower states in our DFT code, 6 runs (230 atoms): 48 to 71 s each on one H100.", "HISS single point with a search for lower states in our DFT code (231 atoms): 48 s on one H200.", "TASK single point with a search for lower states in our DFT code, 6 runs (230 atoms): 14 to 18 s each on one H100.", "TASK single point with a search for lower states in our DFT code (231 atoms): 124 s on 16 vCPUs (AMD EPYC).", "HSE06 relaxation in our DFT code (462 atoms): 39 s on one H200."]}